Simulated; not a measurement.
{"material": "amorphous SiO₂/largely crystalline HfO₂ with an oxide layer of 50% In and 50% Li, at 3.6×10¹⁴ cations/cm²", "family": "thinner and thicker dipole layers between amorphous silica and largely crystalline hafnia", "design": {"dopant": "Li", "codopant": "In", "share": 50, "cations": 4}, "added_cations_1e14_per_cm2": {"In": 1.81, "Li": 1.81}, "method": "Learned potentials made this structure. NEP89 quenched the two films, and PET-MAD relaxed them, and then, with every mass set to 25 u, melted the middle of the stack at 5000 K, held it at 3200 K for 4.5 ps, cooled it to 1400 K in 9 ps and then to 100 K, and relaxed it. r²SCAN at 500 eV (PAW, Γ point, dipole correction) then relaxed it for up to 12 steps, towards 0.12 eV/Å. Atoms tagged 0 stayed where the potentials put them, and those tagged 2 moved as one body. The undoped stacks' and crystalline oxides' values were calculated beforehand in the DFT code, with the same PAW files. A threshold shift is the vacuum step of a blank, which is the same stack with a layer of HfO₂, less this stack's. The blank's layer has as many cations as this one. What HSE06 adds to the blank is taken from a blank with eight. No cell was tested for whether bonds still join the silica to the hafnia.", "check_against_measurements": "At this dose the method failed its check. With La, Al and Y, mean shifts from the blank were 0.165 V off, where predicting no shift gives 0.166, though the three came out in the measured order. From the stack with no layer, which wasn't the check's zero, they were 0.05 V off. The measured values were interpolated or scaled from other doses, and the other elements and quantities are unchecked at this one. No measured shift was compared for In. No measured shift was compared for Li.", "limits": "There is no silicon channel, gate metal or fixed charge, and the layer was put at the interface by hand. The potentials have no explicit long-range electrostatics. PET-MAD's energies favour large dipoles more than r²SCAN's do, so it probably exaggerates differences between layers. The slab's free faces can set its gap. The melt's height is fixed by an assumed volume for each oxide, which the added thickness mostly repeats.", "note": "This is one small glass. Its step scatters from glass to glass by 0.6 to 1.2 V, depending on the layer, so only the mean of many is a prediction. A state's shares are as the DFT code divides it among the atoms, and another division would give other shares.", "zero_of_the_shifts": "The blank only adds HfO₂ to HfO₂, which should shift nothing, yet its vacuum step lies 0.21 ± 0.05 V from that of the stack with no layer, for an unknown cause. So the zero of these shifts is unsure by about that much, and those from the blank were mostly more negative than the measured ones.", "threshold_shift_of_all_cells_V": {"mean": -0.477, "standard_error": 0.083, "cells": 128, "mean_from_the_stack_with_no_layer": -0.264}, "r2SCAN": {"vacuum_step_hafnia_less_silica_eV": -1.593, "slab_gap_eV": 3.684, "highest_filled_state_shares": {"O": 0.96, "Si": 0.01, "Hf": 0.02, "Li": 0.0, "In": 0.01}, "lowest_empty_state_shares": {"O": 0.5, "Si": 0.0, "Hf": 0.21, "Li": 0.0, "In": 0.28}, "threshold_shift_V": -0.362, "largest_force_left_eV_per_angstrom": 0.313, "dopants": {"In": {"effective_coordination_number": 4.43, "oxygen_bond_angstrom": 2.125, "share_of_its_oxygens_on_Si": 0.11, "share_of_its_oxygens_on_Hf": 1.0}, "Li": {"effective_coordination_number": 2.63, "oxygen_bond_angstrom": 1.945, "share_of_its_oxygens_on_Si": 0.83, "share_of_its_oxygens_on_Hf": 0.83}}, "Si_O_Si_bridges": 42, "oxygens_on_one_Si": 12, "O_O_bonds": 0}, "structure_from_the_learned_potentials": {"cell_angstrom": [10.5, 10.5, 27.0], "elements": "O O O O O Si O Si O O O O Si O Si O Si O Si O O O O Si O Si Si Si O Si O O O Si O Si Si O Si Si O O Si O O Si O Si O O O O O O O Si Si O O O O Si O O O O O O Si O O Si O O O O Hf O Hf Hf Hf Hf O O O O O O O Hf O O O O O O Hf O Hf Hf O O O O O O Hf O O O O Hf O Hf O O O Hf O Hf O O O O Hf O O O O O Hf Hf Hf O O Hf Hf O O Hf O Hf Hf Hf O Li In O In Li O O", "tags": "11101000101010011001111111101001000111111101001000110011101000000100001011211122222121222121112122121111212211212121222222112212221211111211211211111111", "positions_angstrom": [[4.484, 1.779, 10.097], [2.346, 7.935, 9.917], [5.103, 2.085, 12.738], [7.817, 4.798, 7.82], [5.691, 1.12, 18.295], [1.522, 1.25, 6.069], [5.402, 3.393, 7.563], [4.64, 0.647, 6.2], [8.974, 8.674, 13.151], [2.52, 8.545, 5.249], [4.334, 4.585, 9.588], [1.077, 5.396, 6.55], [4.558, 0.358, 9.31], [9.558, 6.74, 7.781], [8.636, 4.002, 6.664], [9.347, 1.088, 9.12], [4.066, 6.962, 12.798], [3.071, 0.876, 5.955], [10.462, 2.067, 8.422], [4.419, 8.513, 12.414], [1.57, 9.129, 12.318], [7.68, 6.662, 9.68], [6.603, 10.046, 12.763], [0.475, 4.364, 10.403], [0.624, 0.376, 10.733], [1.631, 7.754, 11.421], [5.773, 9.106, 11.721], [1.106, 8.886, 5.966], [0.156, 4.206, 11.988], [4.436, 5.568, 5.568], [0.708, 10.421, 5.506], [0.661, 2.954, 9.618], [4.964, 9.688, 5.566], [10.241, 6.297, 6.362], [1.336, 2.779, 5.463], [8.196, 10.145, 13.062], [3.393, 4.849, 10.876], [8.781, 0.618, 11.856], [3.962, 2.042, 11.606], [9.531, 0.137, 10.449], [4.721, 6.467, 14.172], [9.722, 5.066, 9.685], [2.011, 4.146, 6.096], [9.05, 9.135, 10.27], [1.316, 8.785, 7.593], [4.153, 4.334, 8.047], [2.958, 0.848, 11.992], [5.995, 3.208, 6.038], [0.04, 7.7, 5.584], [4.352, 5.691, 7.188], [1.909, 5.179, 10.315], [0.167, 7.139, 11.341], [7.597, 3.036, 5.933], [9.241, 5.176, 5.694], [3.09, 10.211, 9.115], [1.479, 0.218, 12.086], [9.419, 4.634, 12.982], [9.753, 3.099, 7.404], [8.353, 5.563, 12.23], [5.626, 4.54, 5.174], [3.855, 8.33, 7.488], [4.02, 8.399, 5.858], [4.667, 7.1, 5.122], [5.421, 1.825, 5.434], [1.115, 1.322, 7.614], [5.434, 9.878, 10.302], [2.792, 3.655, 7.449], [5.012, 0.698, 7.784], [2.661, 8.774, 8.51], [3.067, 4.83, 5.054], [3.228, 3.484, 11.716], [8.626, 5.834, 8.749], [0.798, 0.938, 13.351], [8.732, 3.65, 16.919], [2.185, 2.078, 21.945], [2.252, 3.657, 17.768], [5.31, 5.227, 15.676], [8.897, 7.623, 16.303], [7.434, 8.476, 21.518], [2.183, 5.89, 20.423], [0.434, 8.477, 21.521], [0.435, 3.226, 21.52], [7.435, 7.003, 20.13], [9.174, 1.63, 18.409], [0.434, 9.728, 19.936], [0.516, 9.689, 16.07], [0.435, 1.754, 20.13], [5.685, 7.331, 21.944], [0.435, 4.478, 19.938], [5.162, 10.493, 16.73], [9.182, 9.77, 21.891], [3.746, 6.175, 16.784], [2.159, 0.85, 18.361], [5.945, 8.728, 17.376], [9.183, 2.078, 21.944], [1.319, 6.843, 15.295], [3.935, 8.476, 21.521], [7.433, 1.753, 20.13], [4.741, 2.372, 14.697], [5.684, 5.89, 20.422], [2.148, 7.759, 18.395], [5.42, 3.647, 17.373], [3.476, 9.322, 16.859], [8.555, 0.352, 14.469], [2.184, 7.329, 21.946], [0.391, 4.912, 17.043], [5.683, 0.64, 20.42], [9.184, 7.329, 21.946], [2.465, 6.835, 12.512], [0.442, 2.248, 16.042], [3.932, 4.476, 19.939], [8.68, 7.421, 11.334], [7.434, 9.727, 19.934], [3.823, 2.6, 18.049], [3.932, 9.726, 19.937], [5.698, 6.407, 18.431], [2.182, 9.771, 21.894], [2.183, 0.641, 20.421], [0.434, 7.004, 20.131], [9.184, 0.641, 20.419], [5.684, 2.08, 21.945], [5.683, 4.522, 21.896], [6.139, 3.729, 14.662], [3.505, 4.058, 15.15], [7.434, 3.225, 21.521], [3.934, 1.754, 20.131], [9.818, 5.374, 14.372], [3.934, 7.002, 20.134], [7.432, 4.477, 19.937], [2.181, 4.52, 21.897], [9.943, 1.727, 14.462], [9.184, 5.89, 20.421], [2.105, 5.269, 16.076], [8.904, 6.081, 18.353], [3.774, 1.54, 16.361], [4.109, 7.695, 18.017], [0.142, 2.965, 17.811], [9.184, 4.519, 21.894], [5.929, 0.841, 15.199], [7.428, 7.315, 17.796], [5.684, 9.771, 21.893], [1.594, 9.549, 17.637], [9.165, 5.525, 16.269], [3.934, 3.225, 21.522], [4.471, 5.88, 11.588], [6.084, 6.292, 10.563], [10.311, 8.206, 14.844], [8.891, 3.155, 13.507], [7.304, 2.783, 18.112], [7.019, 2.995, 13.133], [6.674, 7.809, 11.562], [7.062, 5.94, 16.305]]}, "structure_after_r2SCAN": {"cell_angstrom": [10.5, 10.5, 27.0], "elements": "O O O O O Si O Si O O O O Si O Si O Si O Si O O O O Si O Si Si Si O Si O O O Si O Si Si O Si Si O O Si O O Si O Si O O O O O O O Si Si O O O O Si O O O O O O Si O O Si O O O O Hf O Hf Hf Hf Hf O O O O O O O Hf O O O O O O Hf O Hf Hf O O O O O O Hf O O O O Hf O Hf O O O Hf O Hf O O O O Hf O O O O O Hf Hf Hf O O Hf Hf O O Hf O Hf Hf Hf O Li In O In Li O O", "tags": "11101000101010011001111111101001000111111101001000110011101000000100001011211122222121222121112122121111212211212121222222112212221211111211211211111111", "positions_angstrom": [[4.314, 1.877, 10.005], [2.325, 7.969, 9.914], [4.964, 2.32, 12.612], [7.817, 4.798, 7.82], [5.133, 1.715, 18.03], [1.522, 1.25, 6.069], [5.402, 3.393, 7.563], [4.64, 0.647, 6.2], [8.718, 8.999, 12.925], [2.52, 8.545, 5.249], [4.289, 4.665, 9.588], [1.077, 5.396, 6.55], [4.466, 0.438, 9.263], [9.558, 6.74, 7.781], [8.636, 4.002, 6.664], [9.258, 1.136, 8.99], [3.868, 7.186, 12.67], [3.071, 0.876, 5.955], [10.462, 2.067, 8.422], [4.173, 8.688, 12.122], [1.438, 9.27, 12.26], [7.648, 6.638, 9.69], [6.306, 10.213, 12.68], [0.432, 4.375, 10.394], [0.395, 0.459, 10.722], [1.49, 7.897, 11.359], [5.61, 9.22, 11.596], [1.106, 8.886, 5.966], [0.153, 4.276, 11.991], [4.436, 5.568, 5.568], [0.708, 10.421, 5.506], [0.64, 2.95, 9.638], [4.964, 9.688, 5.566], [10.241, 6.297, 6.362], [1.336, 2.779, 5.463], [7.892, 10.446, 12.858], [3.281, 4.968, 10.82], [8.451, 0.843, 11.613], [3.816, 2.166, 11.51], [9.318, 0.234, 10.341], [4.525, 6.976, 14.088], [9.652, 5.036, 9.711], [2.011, 4.146, 6.096], [8.827, 9.239, 10.16], [1.316, 8.785, 7.593], [4.153, 4.334, 8.047], [2.774, 1.01, 11.912], [5.995, 3.208, 6.038], [0.04, 7.7, 5.584], [4.352, 5.691, 7.188], [1.812, 5.262, 10.219], [0.028, 7.323, 11.18], [7.597, 3.036, 5.933], [9.241, 5.176, 5.694], [3.023, 10.244, 9.083], [1.305, 0.356, 12.037], [9.511, 4.75, 13.071], [9.753, 3.099, 7.404], [8.47, 5.831, 12.485], [5.626, 4.54, 5.174], [3.855, 8.33, 7.488], [4.02, 8.399, 5.858], [4.667, 7.1, 5.122], [5.421, 1.825, 5.434], [1.115, 1.322, 7.614], [5.415, 9.998, 10.179], [2.792, 3.655, 7.449], [5.012, 0.698, 7.784], [2.661, 8.774, 8.51], [3.067, 4.83, 5.054], [3.062, 3.608, 11.664], [8.626, 5.834, 8.749], [0.612, 1.065, 13.311], [8.357, 4.404, 16.782], [1.644, 2.847, 21.663], [1.776, 4.292, 17.5], [4.858, 5.771, 15.672], [8.358, 8.282, 15.978], [6.894, 9.245, 21.236], [1.642, 6.659, 20.14], [-0.107, 9.246, 21.238], [-0.106, 3.994, 21.238], [6.894, 7.772, 19.848], [8.645, 2.272, 18.106], [-0.107, 10.496, 19.653], [-0.033, 10.605, 15.84], [-0.106, 2.523, 19.848], [5.144, 8.1, 21.662], [-0.106, 5.246, 19.655], [4.715, 11.117, 16.442], [8.641, 10.539, 21.609], [3.12, 6.793, 16.442], [1.694, 1.556, 18.085], [5.402, 9.322, 17.053], [8.642, 2.847, 21.662], [0.682, 7.59, 15.274], [3.394, 9.245, 21.239], [6.892, 2.522, 19.848], [4.344, 3.001, 14.418], [5.143, 6.658, 20.14], [1.621, 8.492, 18.167], [4.946, 4.219, 17.194], [2.94, 9.983, 16.561], [8.269, 0.614, 14.275], [1.643, 8.098, 21.664], [-0.007, 5.681, 17.02], [5.142, 1.409, 20.137], [8.643, 8.098, 21.663], [2.266, 6.959, 12.475], [0.11, 2.911, 15.956], [3.391, 5.244, 19.657], [8.545, 7.565, 11.298], [6.893, 10.496, 19.652], [3.276, 3.16, 17.718], [3.391, 10.495, 19.654], [5.139, 7.007, 18.073], [1.641, 10.54, 21.612], [1.642, 1.41, 20.138], [-0.106, 7.773, 19.849], [8.643, 1.41, 20.137], [5.143, 2.849, 21.662], [5.142, 5.29, 21.614], [5.726, 4.336, 14.514], [3.088, 4.628, 14.938], [6.893, 3.994, 21.238], [3.393, 2.522, 19.849], [10.145, 5.379, 14.448], [3.393, 7.771, 19.852], [6.891, 5.246, 19.655], [1.64, 5.289, 21.615], [9.836, 1.838, 14.555], [8.644, 6.659, 20.139], [1.466, 5.802, 15.67], [8.459, 6.865, 18.075], [3.311, 2.113, 16.008], [3.531, 8.295, 17.642], [-0.335, 3.696, 17.669], [8.643, 5.288, 21.611], [5.66, 1.607, 15.11], [6.889, 7.935, 17.459], [5.144, 10.54, 21.611], [1.127, 10.265, 17.39], [8.853, 6.235, 16.077], [3.393, 3.994, 21.239], [4.312, 6.01, 11.568], [5.926, 6.431, 10.425], [9.839, 8.983, 14.702], [8.832, 3.329, 13.56], [6.835, 3.402, 17.763], [6.937, 3.329, 13.35], [6.508, 7.911, 11.494], [6.697, 6.462, 16.086]]}, "run_times": ["melt and quench of 2 cells with the learned potential PET-MAD, 64 runs (152 atoms): 3,425 to 6,943 s each on 4 vCPUs (AMD EPYC, Intel Xeon).", "r²SCAN relaxation, 128 runs (152 atoms): 103 to 882 s each on 16 vCPUs (AMD EPYC, Intel Xeon).", "HSE06 single point, 4 runs (152 atoms): 341 to 690 s each on 16 vCPUs (AMD EPYC, Intel Xeon)."]}